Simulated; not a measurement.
{"formula": "Ta4RuRh5", "space_group": "P-1", "property": "electric field gradients and quadrupole couplings", "method": {"name": "r²SCAN", "program": "dft", "known_error": "In our tests on 74 crystals, 83 quadrupole couplings of various elements lay typically 10% from the measured ones, and within 25% four times in five, though small ones can be far off."}, "notes": ["The gradients are for atoms at rest. Vzz is the tensor's principal value of largest size. A coupling is the size of eQVzz/h, for the isotope's tabulated quadrupole moment Q (Stone, IAEA, INDC(NDS)-0833, 2021). A site's number counts its element's sites in the structure's order.", "Spin–orbit coupling is left out, which can move the gradients at and beside Ta. In our tests it moved some heavy elements' by next to nothing, and Bi's in Bi₂Se₃ by over half."], "caution": "Some of these results are doubtful; see the notes after them.", "values": {"sites": {"Ta1": {"Vzz_1e21_V_per_m2": -7.3, "asymmetry": 0.34, "isotope": "181Ta", "quadrupole_coupling_size_MHz": 559, "highest_NQR_line_MHz": 118}, "Ta2": {"Vzz_1e21_V_per_m2": -4.99, "asymmetry": 0.2, "isotope": "181Ta", "quadrupole_coupling_size_MHz": 382, "highest_NQR_line_MHz": 81.6}, "Ru": {"Vzz_1e21_V_per_m2": 3.61, "asymmetry": 0.88, "Vzz_axis": "towards a neighbouring Ta", "isotope": "101Ru", "quadrupole_coupling_size_MHz": 40.2, "highest_NQR_line_MHz": 10.8}, "Rh1": {"Vzz_1e21_V_per_m2": 3.56, "asymmetry": 0.8}, "Rh2": {"Vzz_1e21_V_per_m2": 2.36, "asymmetry": 0.72}, "Rh3": {"Vzz_1e21_V_per_m2": -3.24, "asymmetry": 0.58}}}, "structure": {"cell": {"a": 4.722, "b": 5.543, "c": 6.395, "alpha": 75.57, "beta": 73.67, "gamma": 77.04}, "sites": [["Ta", "2i", 0.1902, 0.3109, 0.6329], ["Ta", "2i", 0.3623, 0.1282, 0.1902], ["Ru", "1a", 0, 0, 0], ["Rh", "1c", 0, 0.5, 0], ["Rh", "2i", 0.2261, 0.8175, 0.5896], ["Rh", "2i", 0.3922, 0.5962, 0.211]], "relaxed_in": "r²SCAN", "starting_structure": "a calculated one from the Alexandria database"}, "ground_state": {"method": "r²SCAN", "program": "dft", "energy_above_hull_meV_per_atom": 46, "magnetic_order": "none"}, "notes_on_the_results": {"notes": ["By Löwdin's projections, Ru's d orbitals hold 7.36 electrons, and dxy + dx²−y² − (dxz + dyz)/2 − dz² is +0.01, with z along the axis of Vzz. These counts move charge from anions to cations, so they compare only between sites with like neighbours, and to about 0.03 electron. A positive imbalance makes Vzz more positive, but uneven p orbitals, which aren't counted, often outweigh it.", "At Ta1, Ta2, Rh1, Rh2 and Rh3, a coarser mesh of k-points may change the gradient by up to a quarter, or by 0.04 × 10²¹ V/m² where it is small.", "Where the asymmetry is near 1, Vzz's sign and axis say little."]}, "run_times": {"this_property": ["r²SCAN single point with electric field gradients, 2 runs (10 atoms): 39 s (1,260 k-points) and 67 s (2,574 k-points) on 16 vCPUs (AMD EPYC).", "r²SCAN single point (10 atoms, 616 k-points): 34 s on 16 vCPUs (AMD EPYC).", "Together these used 37 vCPU-minutes."]}}